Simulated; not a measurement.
{"formula": "Ba2SmMoO6", "space_group": "P-1", "property": "dielectric response", "method": {"name": "r²SCAN+U (U = 2.7 eV on Mo) finite displacements for the vibrations and the Born charges, by forces and Berry phases, and HSE06 perturbation theory for the electronic permittivity, at 0 K, in its magnetic order", "program": "our DFT code", "known_error": "In our tests of this method on magnetic insulators in which HSE06 gave a value, most of them with a U, the electronic permittivity was typically 5% from the measured one (12 crystals, whose mean errors reached 10%), and the static one typically 7% (15, many measured at room temperature, whose mean errors reached 21%), but no tested crystal had 4f in the core or had a moment on a 4d or 5d metal."}, "notes": ["Perturbation theory here doesn't take r²SCAN with spin, so the electronic permittivity is HSE06's, on the same structure.", "The indices and the reflectance, at normal incidence, hold well below the gap and above the vibrations, and the polarisability is by Clausius and Mossotti's relation. A single permittivity is a mean over directions, and the single index and the reflectance follow from the mean electronic permittivity. The principal indices are listed lowest first, and the birefringence is their spread.", "Tensors have x along a and y in the plane of a and b, and a Born tensor is that of the atom at its site's listed position, with a row for each direction of the field. An element's sites are numbered in the structure's order.", "The listed frequencies are harmonic, at Γ and transverse, with each degenerate set given once. Stability away from Γ wasn't calculated.", "The remaining notes are on the crystal's structure and ground state.", "Sm is calculated as trivalent, with its 4f electrons held in the core, so their moment and levels are left out. Its PAW file is pslibrary's, regenerated with an added f projector that was set by agreement with VASP.", "Sm's empty 4f level may really lie below the conduction band, and narrow the gap.", "The gap in r²SCAN+U may be too narrow, but a U on Mo or W can also open a gap in a crystal that is really a metal.", "r²SCAN+U can choose the wrong magnetic order, or give one to a crystal that really has none.", "A U can give moments to a compound with one d electron that really has none, as it does the metal SrVO₃, and VO₂, whose ions really pair.", "With a U, an order of the d orbitals can distort a crystal far more than it really does."], "caution": "Some of these results are doubtful; see the notes after them.", "structure": {"cell": {"a": 5.965, "b": 5.98, "c": 6.001, "alpha": 119.13, "beta": 119.23, "gamma": 91.11}, "sites": [["Ba", "2i", 0.2486, 0.7458, 0.4959], ["Sm", "1a", 0, 0, 0], ["Mo", "1e", 0.5, 0.5, 0], ["O", "2i", 0.2303, 0.698, 0.0009], ["O", "2i", 0.2744, 0.278, 0.5314], ["O", "2i", 0.3008, 0.2298, 0.9818]], "relaxed_in": "r²SCAN+U (U = 2.7 eV on Mo)", "starting_structure": "a calculated one from the Materials Project"}, "values": {"static_permittivity": 37.1, "electronic_permittivity": 4.6, "ionic_permittivity": 32.5, "refractive_index": 2.14, "principal_refractive_indices": [2.127, 2.145, 2.159], "birefringence": 0.032, "reflectance_below_the_gap": 0.132, "electronic_polarisability_Å3_per_formula_unit": 20.0, "static_permittivity_tensor": [[38.2, 6.5, 2.5], [6.5, 42.3, -1.7], [2.5, -1.7, 30.8]], "electronic_permittivity_tensor": [[4.55, -0.03, 0], [-0.03, 4.58, 0.01], [0, 0.01, 4.66]], "born_charges_e": [{"site": "Ba", "mean": 2.72, "tensor": [[2.69, 0.11, 0], [0.04, 2.69, 0.02], [-0.02, 0, 2.78]]}, {"site": "Sm", "mean": 5.05, "tensor": [[4.96, -0.35, -0.05], [0.26, 5.08, -0.01], [0.05, 0.12, 5.12]]}, {"site": "Mo", "mean": 6.62, "tensor": [[6.67, 0.6, 0.01], [0.5, 7.02, 0.03], [0.01, 0.02, 6.16]]}, {"site": "O1", "mean": -2.82, "tensor": [[-3.55, 1.39, 0], [1.27, -3.08, 0], [0, -0.01, -1.83]]}, {"site": "O2", "mean": -2.81, "tensor": [[-1.81, -0.06, 0.04], [-0.09, -1.92, 0.05], [0.02, 0.02, -4.69]]}, {"site": "O3", "mean": -2.93, "tensor": [[-3.14, -1.56, -0.02], [-1.6, -3.75, -0.08], [-0.03, -0.09, -1.89]]}], "infrared_active_frequencies_cm-1": [96, 105, 120, 153, 161, 176, 195, 217, 232, 309, 320, 325, 481, 488, 530], "permittivity_that_each_adds": [6.91, 4.07, 2.03, 4.04, 5.17, 4.39, 0.25, 0.29, 0.11, 0.73, 0.99, 1.0, 0.83, 0.78, 0.92], "other_optical_frequencies_cm-1": [31, 65, 99, 102, 106, 154, 314, 321, 345, 539, 562, 788], "highest_polar_longitudinal_frequency_cm-1": 740}, "ground_state": {"method": "r²SCAN+U", "program": "our DFT code", "energy_above_hull_meV_per_atom": 0, "magnetic_order_without_4f_moments": "antiferromagnetic"}, "notes_on_the_results": {"notes": ["Of the 32.5 that the ions add to the mean permittivity, 6.91 comes from the vibration at 96 cm⁻¹ (kinetic energy 51% Ba, 30% O and 11% Mo), 5.17 from that at 161 cm⁻¹ (51% O and 45% Sm) and 4.39 from that at 176 cm⁻¹ (58% O and 39% Sm). The polar vibrations' mean frequency, weighted by what each adds and taken over inverse squares, is 133 cm⁻¹.", "The lowest optical vibration's kinetic energy is 92% O, and the highest one's 100% O.", "Where the gap without exact exchange is narrow or closed, as it is here, HSE06's electronic permittivity can be far off.", "The structure's symmetry forbids piezoelectricity.", "For comparison, the crystal was relaxed again and calculated wholly in PBEsol, with a U of 4.38 eV on Mo. Its volume there is 2.0% smaller. Its gap on the k-mesh is then 0.91 eV. That gives a mean electronic permittivity of 5.31 and a static one of 39.2, with the lowest vibration at 55 cm⁻¹. That relaxation, and any run in PBEsol with phonons or Berry phases, count in this record's times, but not in its values.", "The remaining notes are on the crystal's structure and ground state.", "The crystal's relaxation began in space group I4/m with 10 atoms in the primitive cell, and didn't keep that symmetry."]}, "run_times": {"this_property": ["Our DFT code, r²SCAN+U finite-difference Γ-point phonons with their ground state (20 atoms, 75 k-points, spin-polarised): 91 min on 16 vCPUs (Intel Xeon).", "Our DFT code, r²SCAN+U single point with Berry-phase polarisation, 31 runs (20 atoms, 180 k-points, spin-polarised): 38 s to 2.7 min each on 16 vCPUs (Intel Xeon), summing to 58 min.", "Our DFT code, HSE06 single point (20 atoms, 32 k-points, spin-polarised): 11 min on 16 vCPUs (Intel Xeon).", "Our DFT code, HSE06 DFPT permittivity and Born charges with their ground state (20 atoms, 32 k-points, spin-polarised): 44 min on 32 vCPUs (Intel Xeon).", "Our DFT code, PBEsol+U single point, 4 runs (20 atoms, spin-polarised): from 27 s (24 k-points, light settings) to 97 s (36 k-points) on 4 vCPUs, summing to 3.6 min.", "Our DFT code, PBEsol+U single point, 2 runs (20 atoms, spin-polarised): 84 s (140 k-points) and 1.8 min (192 k-points) on 16 vCPUs (Intel Xeon).", "Our DFT code, PBEsol+U search for the lowest filling of the orbitals, 2 runs (20 atoms, 8 k-points, spin-polarised, light settings): 27 s to 2.5 min each on 4 vCPUs (Intel Xeon).", "Our DFT code, PBEsol+U relaxation (20 atoms, 64 k-points, spin-polarised, 27 steps): 16 min on 16 vCPUs (Intel Xeon).", "Our DFT code, PBEsol+U single point with band energies, 2 runs (20 atoms, 140 k-points, spin-polarised): 28 s (bands at 36 k-points) and 3.3 min (bands at 243 k-points) on 16 vCPUs.", "Our DFT code, PBEsol+U DFPT Γ-point phonons, permittivity and Born charges with their ground state (20 atoms, 72 k-points, 144-point k-mesh for the field's response in a reduced basis, spin-polarised): 59 min on 16 vCPUs (Intel Xeon).", "Together these used 88 vCPU-hours."]}}